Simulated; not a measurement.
{"formula": "Cs2RbMnO4", "space_group": "Imm2", "property": "band gap", "method": {"name": "HSE06, without phonons or spin–orbit coupling", "program": "dft", "known_error": "In our tests on 44 magnetic insulators of 3d metals, HSE06 missed the measured gap, mostly an edge of absorption, by 0.7 eV on average, and was usually too wide."}, "notes": ["The least direct gap is taken within one spin.", "Excitations within a partly filled d shell can absorb light far below this gap.", "Coordinates of k are in the reciprocal axes of the conventional cell.", "The remaining notes are on the crystal's structure and ground state.", "r²SCAN+U can choose the wrong magnetic order, or give one to a crystal that really has none."], "caution": "The crystal's structure or ground state is in some doubt; see the notes after the results.", "structure": {"cell": {"a": 6.342, "b": 8.558, "c": 6.704}, "sites": [["Cs", "4d", 0, 0.242, 0], ["Rb", "2a", 0, 0, 0.5092], ["Mn", "2b", 0, 0.5, 0.4442], ["O", "4c", 0.2843, 0, 0.7945], ["O", "4d", 0, 0.3349, 0.5838]], "relaxed_in": "r²SCAN+U (U = 1.7 eV on Mn)", "starting_structure": "a calculated one from the Open Quantum Materials Database"}, "values": {"band_gap_eV": 3.73, "gap_type": "indirect, but nearly direct", "valence_top_at": "zone-boundary point k = (0, 1, 0)", "conduction_bottom_at": "zone-boundary point k = (0.5, 0.5, 0)", "least_direct_gap_eV": 3.75, "least_direct_gap_at": "zone-boundary point k = (0.5, 0.5, 0)", "sizes_of_the_largest_moments_within_atomic_spheres_μB": {"Mn": 1.58}}, "ground_state": {"method": "r²SCAN+U", "program": "dft", "energy_above_hull_meV_per_atom": 38, "band_gap_eV": 2.32, "magnetic_order": "ferromagnetic", "kind_of_order_is_decided_in_this_method": false}, "notes_on_the_results": {"notes": ["Both edges belong to the majority spin.", "The remaining notes are on the crystal's structure and ground state.", "The magnetic order is undecided, since the lowest states are too close to rank with confidence.", "The gap depends on the order: in r²SCAN+U and on the same k-points, another state, with opposed spins and no net moment, has a gap that is 0.12 eV wider."]}, "run_times": {"this_property": ["HSE06 single point with band energies (8 atoms, 45 k-points, bands at 9 k-points, spin-polarised): 22 s on 16 vCPUs (AMD EPYC)."]}}